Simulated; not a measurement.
{"formula": "Zr3Rh4Sn", "space_group": "Pm", "property": "Bader charges", "method": {"name": "r²SCAN, with Bader's analysis of the density", "program": "our DFT code", "known_error": "In our tests on over 100 crystals, our DFT code's and VASP's mean charges of an element differed by 0.01 e in the median, and by about 0.3 e at most, in perchlorates, where our DFT code's match a calculation with all the electrons."}, "notes": ["Sites are numbered by element in the order of the structure's list, and are given only where an element's atoms differ by 0.05 e or more.", "A Bader charge is not an oxidation state: in a salt it's usually smaller, and in an alloy it also counts how the atoms share the space.", "Our own script averages the atoms' charges, and gives any maximum of the density on a bond between two like atoms of a non-metal or metalloid to those atoms.", "Electrons between the atoms, as in an electride, count as an atom's unless the density has a maximum there.", "The values leave out spin–orbit coupling."], "values": {"mean_charges_e": {"Zr": 1.62, "Rh": -1.29, "Sn": 0.3}, "charges_of_unlike_sites_e": {"Zr1": 1.62, "Zr2": 1.58, "Zr3": 1.66, "Rh1": -1.24, "Rh2": -1.29, "Rh3": -1.43, "Rh4": -1.2}, "mean_basin_volumes_Å3": {"Zr": 13.7, "Rh": 20.7, "Sn": 18.9}}, "structure": {"cell": {"a": 5.351, "b": 4.447, "c": 5.995, "beta": 90.05}, "sites": [["Zr", "1a", 0, 0, 0], ["Zr", "1a", 0.2436, 0, 0.5018], ["Zr", "1b", 0.5137, 0.5, 0.8484], ["Rh", "1a", 0.5238, 0, 0.1173], ["Rh", "1a", 0.7128, 0, 0.6231], ["Rh", "1b", 0.044, 0.5, 0.7167], ["Rh", "1b", 0.1952, 0.5, 0.2148], ["Sn", "1b", 0.7146, 0.5, 0.3467]], "relaxed_in": "r²SCAN", "starting_structure": "a calculated one from the Open Quantum Materials Database"}, "ground_state": {"method": "r²SCAN", "program": "our DFT code", "energy_above_hull_meV_per_atom": 85, "magnetic_order": "none"}, "run_times": {"this_property": ["Our DFT code, r²SCAN single point with Bader charges (8 atoms, 630 k-points): 20 s on 16 vCPUs (AMD EPYC)."]}}